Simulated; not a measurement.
{"formula": "Bi4Ti3O12", "space_group": "Pc", "property": "surface energy and band edges", "of": {"face": "(4 1 -1)", "terminations": ["O, with 2 O at 0.18 Å, O at 0.43 Å and 4 O at 0.59 Å beneath it as cut", "O, with 2 O at 0.24 Å, O at 0.39 Å and O at 0.50 Å beneath it as cut"]}, "method": {"name": "r²SCAN on a slab", "program": "dft"}, "notes": ["The cut parts a slightly buckled plane of atoms, and a face that ends in the whole plane can have very different values.", "The slab's two sides differ, so its energy and stress are their means, and any pair of numbers is in the order of the terminations.", "The slab is bare and stoichiometric. A learned potential (PET-OMat) chose its cut.", "The values leave out spin–orbit coupling.", "The remaining notes are on the crystal's structure and ground state.", "With spin–orbit coupling a gap in r²SCAN is usually too narrow, so it needn't be nearer the real one than the gap without."], "caution": "Some of these results are doubtful; see the notes after them.", "structure": {"cell": {"a": 16.789, "b": 5.41, "c": 5.464, "beta": 99.33}, "sites": [["Bi", "2a", 0, 0.227, 0], ["Bi", "2a", 0.154, 0.2712, 0.5815], ["Bi", "2a", 0.4459, 0.2464, 0.7437], ["Bi", "2a", 0.7114, 0.25, 0.8803], ["Ti", "2a", 0.3225, 0.2508, 0.2317], ["Ti", "2a", 0.5814, 0.2524, 0.3573], ["Ti", "2a", 0.8346, 0.252, 0.49], ["O", "2a", 0.0782, 0.4896, 0.8176], ["O", "2a", 0.0784, 0.01, 0.3177], ["O", "2a", 0.2183, 0.3041, 0.1861], ["O", "2a", 0.3347, 0.0352, 0.5378], ["O", "2a", 0.3584, 0.4838, 1.0006], ["O", "2a", 0.4656, 0.1856, 0.348], ["O", "2a", 0.5661, 0.4633, 0.6677], ["O", "2a", 0.6004, 0.0267, 0.1244], ["O", "2a", 0.6983, 0.3229, 0.4671], ["O", "2a", 0.8001, 0.0282, 0.2177], ["O", "2a", 0.8276, 0.4515, 0.8026], ["O", "2a", 0.9397, 0.191, 0.5527]], "relaxed_in": "r²SCAN", "starting_structure": "a calculated one from the Materials Project", "slab": {"atoms": 228, "thickness_A": 17.9, "surface_cell": {"a": 7.69, "b": 21.42, "gamma": 94.8}}}, "values": {"mean_surface_energy_J_per_m2": null, "ionisation_energy_eV": null, "electron_affinity_eV": null}, "ground_state": {"method": "r²SCAN", "program": "dft", "energy_above_hull_meV_per_atom": 0, "magnetic_order": "none"}, "notes_on_the_results": {"notes": ["As cut, the slab has an electric field inside, from a polar cut or from charge that passes between its sides, and it wasn't relaxed. Another termination of this face needn't have one. Such a field tilts a slab's levels, and makes its energy depend on its thickness. So its figures are unreliable, and none is given as a value.", "The cut breaks 8.5 Bi–O (2.19 to 2.57 Å) and 6.1 Ti–O (1.83 to 2.41 Å) bonds per nm², besides 1.2 Bi–O (2.74 to 2.78 Å) contacts, for the two new faces together.", "The remaining notes are on the crystal's structure and ground state.", "The ground state's band edges weren't searched for again with spin–orbit coupling, so its gap with that may be too wide.", "Without spin–orbit coupling, a wide gap in r²SCAN of an oxide of Bi is typically within about 10% of the measured edge of absorption."], "on_the_method": {"known_error": "None applies, since it gives no value."}}, "run_times": {"this_property": ["The learned potential PET-OMat, first guess at the structure, which DFT may not use (38 atoms): 11 s on 4 vCPUs (Intel Xeon).", "The learned potential PET-OMat, screening and relaxations of candidate slabs, 7 runs: from 9 s (at most 128 atoms) to 9.6 min (at most 128 atoms, 12 faces) on 16 vCPUs (AMD EPYC), summing to 28 min.", "r²SCAN single point, 26 runs: from 18 s (76 atoms, 3 k-points, cell with vacuum) to 8.8 min (38 atoms, 520 k-points) on 16 vCPUs, summing to 69 min.", "r²SCAN single point (38 atoms, 27 k-points): 52 s on 4 vCPUs (AMD EPYC).", "r²SCAN single point, 4 runs (cell with vacuum): from 11 min (190 atoms, 32 k-points) to 15 min (228 atoms, 24 k-points) on 32 vCPUs (AMD EPYC), summing to 52 min.", "r²SCAN relaxation in a fixed cell, 6 runs (3 k-points, cell with vacuum): from 53 s (76 atoms, 10 steps) to 6.4 min (228 atoms, 10 steps) on 16 vCPUs (AMD EPYC), summing to 14 min.", "r²SCAN single point with band energies, 4 runs: from 23 s (38 atoms, 30 k-points, bands at 1 k-point) to 7.4 min (228 atoms, 3 k-points, bands at 11 k-points, cell with vacuum) on 16 vCPUs (AMD EPYC), summing to 15 min.", "r²SCAN single point with band energies (38 atoms, 18 k-points, bands at 1 k-point): 35 s on 4 vCPUs (AMD EPYC).", "HSE06 single point with band energies (38 atoms, 30 k-points, bands at 4 k-points): 99 s on 32 vCPUs (AMD EPYC).", "HSE06 single point, 2 runs (76 atoms, 3 k-points, cell with vacuum): 26 to 28 min each on 16 vCPUs (AMD EPYC).", "Together these used 77 vCPU-hours.", "These runs were for 10 cuts of its faces together."]}}